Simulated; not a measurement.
{"formula": "Ba2InGa3", "space_group": "Fmmm", "property": "plasma frequency and Fermi velocity", "method": {"name": "r²SCAN", "program": "The DFT code and BoltzTraP2 26.3.1", "known_error": "In our tests on 28 metals, its plasma frequencies missed the measured ones by 13% in the median and were mostly too high, most of all in the magnets Fe and FeSn, at 1.7 and 2.6 times the measured."}, "notes": ["BoltzTraP2 interpolated the bands from 1718 irreducible k-points. The sums over the Fermi surface are at 300 K, without spin–orbit coupling. The plasma frequency is Drude's, unscreened. All electrons are taken to have one mean free path λ, which isn't calculated. Correlations that make electrons heavier are left out."], "structure": {"cell": {"a": 9.078, "b": 10.37, "c": 15.694}, "sites": [["Ba", "8f", 0.25, 0.25, 0.25], ["Ba", "8h", 0, 0.2499, 0], ["In", "8i", 0, 0, 0.1666], ["Ga", "8i", 0, 0, 0.3394], ["Ga", "16n", 0.2412, 0, 0.4195]], "relaxed_in": "r²SCAN", "starting_structure": "a calculated one from the Alexandria database"}, "values": {"plasma_frequency_eV": 2.65, "rms_fermi_velocity_1e5_m_per_s": 3.88, "resistivity_times_mean_free_path_1e-16_ohm_m2": 30.1, "lowest_plasma_frequency_eV": 1.58, "highest_plasma_frequency_eV": 3.09, "resistivity_times_mean_free_path_along_best_axis_1e-16_ohm_m2": 22.8, "resistivity_times_mean_free_path_along_worst_axis_1e-16_ohm_m2": 75.6}, "ground_state": {"method": "r²SCAN", "program": "dft", "energy_above_hull_meV_per_atom": 25, "magnetic_order": "none"}, "notes_on_the_results": {"notes": ["The plasma frequency is 3.09 eV along a, 3.01 along c and 1.58 along b, with a root mean square of 2.65. On their own k-mesh, these sums have 0.55 states per eV and atom at the Fermi level.", "The resistivity times λ is 22.8 × 10⁻¹⁶ Ω m² along a, 23.6 along c and 75.6 along b, with a harmonic mean of 30.1."]}, "run_times": {"this_property": ["r²SCAN single point with band energies, 9 runs (12 atoms, 147 k-points): from 6 s (bands at 42 k-points) to 57 s (bands at 1,718 k-points) on 16 vCPUs, summing to 4.3 min.", "BoltzTraP2, band interpolation and Boltzmann transport, 5 runs (12 atoms, 7 bands): from 3 s (42 irreducible k-points) to 23 s (1,718 irreducible k-points) on 4 vCPUs (AMD EPYC), summing to 38 s.", "Together these used 71 vCPU-minutes."]}}